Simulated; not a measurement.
{"formula": "Pd2AuBi4", "space_group": "R-3m", "property": "relaxed structure and formation energy", "method": {"name": "r²SCAN+rVV10", "program": "dft"}, "notes": ["A learned potential took the relaxation's first steps, and DFT finished it. No distortion of lower symmetry was looked for, except any that an order of spins or orbitals brings, so the crystal may be unstable against one.", "The values with spin–orbit coupling rest on a further run, with no atom moved. All the others leave it out. In our tests on four compounds of Pb, formation energies lay 0.12 eV per atom below measured enthalpies on average without the coupling, and 0.03 below with it.", "The hull is built from a list of measured and predicted phases of these elements, in the same method. Most of those were relaxed by a learned potential and then loosely by DFT, which in a few left the potential's cell as it was.", "In our tests the cohesive energies of 22 transition metals missed by 0.4 eV per atom on average, and a compound carries its elements' errors in proportion.", "Without spin–orbit coupling, which lowers free atoms of Tl, Pb, Bi and Po, the cohesive energy is too high.", "The states at the Fermi level are averaged over about 0.1 eV.", "A label such as Bi1 counts that element's sites, in the structure's order.", "The formation energy is relative to fcc Pd (ferromagnetic in r²SCAN+rVV10, unlike the real metal; the moments lower that metal by about 10 meV per Pd atom), fcc Au and rhombohedral Bi.", "Our list of phases has no other structure of this formula, so none was compared."], "values": {"formation_energy_eV_per_atom": -0.181, "energy_above_hull_meV_per_atom": 16, "cohesive_energy_eV_per_atom": 3.45, "band_gap_eV": 0.0, "states_at_fermi_level_per_eV_per_atom": 0.36, "unenhanced_sommerfeld_coefficient_mJ_per_K2_per_mol_of_atoms": 0.85, "density_g_per_cm3": 11.99, "volume_Å3_per_atom": 24.65, "magnetic_order": "none", "formation_energy_with_spin_orbit_eV_per_atom": -0.124, "band_gap_with_spin_orbit_eV": 0.0, "states_at_fermi_level_with_spin_orbit_per_eV_per_atom": 0.35, "dimensions_of_bonding": 3, "is_polar": false, "nearest_neighbours_Å": {"Pd–Au": 2.77, "Pd–Bi": 2.81}, "neighbours": {"Pd": "1 Au at 2.77 Å and 7 Bi (3 at 2.81, 3 at 2.96 and 1 at 3.02 Å)", "Au": "2 Pd at 2.77 Å and 6 Bi at 3.01 Å", "Bi1": "4 Pd (3 at 2.81 and 1 at 3.02 Å) and 6 Bi (3 at 3.34 and 3 at 3.50 Å)", "Bi2": "3 Pd at 2.96 Å, 3 Au at 3.01 Å and 3 Bi at 3.50 Å"}, "lowest_mixture_of_other_formulas": [{"formula": "PdAuBi2", "space_group": "P-3m1", "share_of_atoms": 0.571, "formation_energy_eV_per_atom": -0.178, "structure_is_from": "OQMD"}, {"formula": "PdBi2", "space_group": "Fm-3m", "share_of_atoms": 0.429, "formation_energy_eV_per_atom": -0.222, "structure_is_from": "Alexandria"}], "energy_above_that_mixture_meV_per_atom": 16}, "structure": {"cell": {"a": 4.572, "c": 28.589}, "sites": [["Pd", "6c", 0, 0, 0.097], ["Au", "3a", 0, 0, 0], ["Bi", "6c", 0, 0, 0.2026], ["Bi", "6c", 0, 0, 0.3836]], "relaxed_in": "r²SCAN+rVV10", "before_relaxation": {"source": "a calculated one from the Alexandria database", "space_group": "R-3m", "cell": {"a": 4.642, "c": 28.931}, "sites": [["Pd", "6c", 0, 0, 0.0972], ["Au", "3a", 0, 0, 0], ["Bi", "6c", 0, 0, 0.2027], ["Bi", "6c", 0, 0, 0.3843]]}}, "notes_on_the_results": {"notes": ["The PdBi₂ in the mixture lies 8 meV per atom below a measured form, which is in space group C2/m (COD 9012855).", "The relaxed crystal is itself among the listed phases, one from Alexandria.", "No lower state came from starting with parallel spins."], "on_the_method": {"known_error": "On compounds with a large volume per atom in our tests, it missed measured formation enthalpies by 0.06 eV per atom and volumes by 1.7% on average. Its competing phases and elements may have used any of our builds. Put on one zero, their energies agreed within 0.13 meV per atom in nine of ten, but about one magnetic run in fifty ended in another state."}}, "run_times": {"relaxation_and_ground_state": ["The learned potential PET-MAD, first guess at the structure, which DFT may not use (7 atoms): 13 s on 4 vCPUs (AMD EPYC).", "r²SCAN+rVV10 single point, 5 runs (7 atoms): from 8 s (50 k-points, spin-polarised) to 15 s (578 k-points) on 4 vCPUs, summing to 52 s.", "r²SCAN+rVV10 relaxation (7 atoms, 256 k-points, 5 steps): 10 s on 16 vCPUs (AMD EPYC).", "r²SCAN+rVV10 single point with band energies (7 atoms, 338 k-points, bands at 154 k-points): 11 s on 16 vCPUs (AMD EPYC).", "r²SCAN+rVV10 single point with density of states (7 atoms, 100 k-points, 800-point k-mesh for the density of states): 13 s on 4 vCPUs (Intel Xeon).", "r²SCAN+rVV10+SOC single point with density of states (7 atoms, 100 k-points, 800-point k-mesh for the density of states): 15 s on 16 vCPUs (AMD EPYC).", "Together these used 15 vCPU-minutes."]}}